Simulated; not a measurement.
{"subject": "A step of wet etching: the Si–N bond of Si(OH)₃–NHSiH₃, attacked in water by water, with 3 further water molecules", "context": "The cluster is a free molecule that stands for one site of silicon nitride, with no lattice to hold it. The etchant is met in rinses and every aqueous bath. Clusters and etchants are crossed systematically, so this needn't be a workable etch, and one step's rate isn't a film's etch rate.", "cluster_smiles": "O[Si:1](O)(O)[NH:2][SiH3]", "etchant_smiles": "[OH2:3]", "numbered_atoms": "1 is the centre, 2 leaves it, and 3 or an atom like it attacks. Protons on N, O, S and halogens are free to move, so the names are of the starting forms.", "total_charge": 0, "method": {"search": "A learned potential (OrbMol-v2), with a correction for the solvent that we fitted to DFT, searched at random for the complexes, intermediates and saddles, with protons passing directly or by way of the other molecules. It kept only paths on which the named etchant breaks the named bond, though a water may bind the centre too, and which leave the cluster's other bonds whole. So an attack by another of the molecules, on another bond or on a capping group may be faster. Most of that search ran on a quicker network that we taught to copy the potential, which then refined the lowest. All structures are closed shells, so no path by way of radicals, or of the solid's own electrons and holes, was searched.", "structures_and_vibrations": "B3LYP-D4 in PySCF, in a C-PCM continuum of water with SMD's radii (but at least 2 Å for metals), then converged the lowest candidates, followed each saddle downhill to both its ends by relaxations in short steps, and gave the vibrations, by differences of its forces. Its basis is def2-SVP on H to F, and def2-TZVP on heavier atoms without the main groups' f functions, with diffuse functions on N, chalcogens and halogens. Every structure, vibration and energy here is from DFT or beyond. ", "energies": "Final energies are single points by PySCF, in the def2-TZVPD basis with density fitting, in SMD's continuum of water at 25 °C, with SMD18's radii for Br and I and at least 2 Å for each metal. Elements past Kr have def2's scalar-relativistic core potentials, and there is no other relativity, no spin–orbit coupling and no counterpoise correction. The second continuum is C-PCM, with 1.2 times the van der Waals radii (1.32 Å for H, and at least 2.4 Å for metals) and no surface tensions. The values in a vacuum are on the same structures. There most ions with two or more negative charges don't bind their last electrons, which only the basis holds in. CCSD(T) is a composite estimate of its basis limit in a vacuum, with ωB97M-V's solvation energy added: Hartree–Fock in quadruple zeta, MP2's correlation extrapolated from triple and quadruple zeta (both by PySCF), and Psi4's DLPNO-CCSD(T) less its local MP2 in triple zeta, with its normal cut-offs, but for a tight one on pairs and looser ones on triples. The bases are jun-cc-pV(n+d)Z for H, B to F and Al to Cl, cc-pwCVnZ for the d block, and aug-cc-pwCVnZ less its highest diffuse shell for the heavier p block, with core potentials from Cu on. The d block's outer cores and the heavier p block's d shells are correlated, and other cores are frozen. On 14 small reactions of ours, the local approximation was 0.014 eV (0.6% of their mean size) from canonical CCSD(T) on average, and at most 0.04 eV (3%), and bound every complex a little too weakly.", "charges_and_bond_orders": "Charges, Wiberg's bond orders (both in intrinsic atomic orbitals) and frontier levels are ωB97M-V's in SMD. Atoms are numbered by their lines in that point's own structure, and angles are in degrees.", "free_energies": "A free energy adds to each method's energy the zero-point and thermal terms of a rigid rotor and harmonic oscillator, with Grimme's free-rotor entropy for soft modes, at 1 mol/L. Each state is the lowest arrangement that was found for it, with no symmetry number or entropy of conformers, so values are for one bond. Changes of conformer and of hydrogen bonds, the moves of protons away from an intermediate's centre or within the reactants' and products' complexes, and a metal's uptake of water are all taken to be fast.", "barriers_and_rates": "The barrier is the largest rise in free energy along the path, from the separate reactants, their complex, or any intermediate that is reached before that rise's top. B3LYP-D4, with estimated thermal terms, judges which minima off the path are so reached. But where such a minimum seemed deep enough to raise the barrier, and its way in lay within about 30 kJ/mol of that top, ωB97M-V at 25 °C settles it for all methods. Every method's barrier is along the path that is lowest by ωB97M-V, which needn't be its own lowest. Rates are Eyring's, with no tunnelling or recrossing. The continuum is that of pure water at 25 °C at every temperature, which is a rough stand-in for a hot or concentrated bath, and its own entropy is counted in the energy. Bringing molecules together costs a gas's entropy here, so a barrier from the separate reactants probably grows too fast with temperature, by roughly 15 kJ/mol in 100 K, and these rates give no reliable activation energy."}, "known_errors": "These calculations missed their check against measurements, in every method. On 31 measured rates of molecules in water, ωB97M-V's barriers are 13 kJ/mol (17%) off on average, which is over a hundredfold in rate. It orders 49 of 53 clearly different pairs of molecules' rates rightly, but its differences are about as far off as the measured ones are large. Against 19 etch rates of Si, Ge and their compounds, each taken as one site's barrier, it's 27 kJ/mol (30%) off, and orders only 16 of 21 clear pairs rightly, so it doesn't predict selectivities. Its 22 activation energies are 30 kJ/mol (51%) too low on average. No molecule tested an oxidation, fluoride's attack on Si, or any bond of Si or Ge but Si–O, and nothing tested HfO₂, ZrO₂, a low-k film or any III–V compound but AlN. For Si–N bonds, ωB97M-V's barriers are 38 kJ/mol (40%) too low on average against six etch rates of silicon nitride, and they wrongly make it faster than silica in dilute HF. In our own tests, three new searches in place of the one, with an earlier and less thorough way of following them up, moved 102 barriers by 4 kJ/mol (6%) on average, 13 of them by over 10, and by at most 26. Converging and vibrating the structures again in a triple-zeta basis on every atom moved 21 smaller cases' barriers by 1.2 kJ/mol (1.4%) on average, and by at most 4. The forces leave out the grid's response. Adding it, on a finer grid, moved 34 structures' free energies by 0.3 kJ/mol on average (0.4% of a typical barrier), and by at most 3.", "separate_reactants": {"about": "The zero of every level is the cluster alone at 1 mol/L, and the etchant together with its waters at 13.8 mol/L, which is pure water's 55.3 shared among such clusters, each in the continuum.", "cluster": {"centre": "Si2", "centre's_charge": 1.91, "centre's_neighbours": [{"atoms": "Si2–N5", "group": "NH(Si), which leaves", "length_ang": 1.702, "bond_order": 0.78, "charge": -1.22, "hydrogen_bonds_accepted": 0}, {"atoms": "Si2–O1", "group": "OH", "length_ang": 1.643, "bond_order": 0.74, "charge": -0.91, "hydrogen_bonds_accepted": 0, "angle_from_the_leaving_atom": 114}, {"atoms": "Si2–O3", "group": "OH", "length_ang": 1.643, "bond_order": 0.74, "charge": -0.91, "hydrogen_bonds_accepted": 0, "angle_from_the_leaving_atom": 103}, {"atoms": "Si2–O4", "group": "OH", "length_ang": 1.643, "bond_order": 0.74, "charge": -0.91, "hydrogen_bonds_accepted": 0, "angle_from_the_leaving_atom": 115}], "highest_filled_eV": -9.897, "lowest_empty_eV": 0.642}, "etchant_with_its_waters": {"molecules": "4 H₂O", "highest_filled_eV": -11.552}}, "mechanism": "associative: the centre takes a new group, and the bond breaks afterwards", "lowest_path_found": [{"point": "the reactants' complex", "molecules": "Si₂H₇NO₃ + 4 H₂O", "free_energy_at_25_C_kJ_per_mol": {"ωB97M-V": 12.6, "PBE0-D3(BJ)": 7.0, "r²SCAN-D4": 6.3, "LC-ωPBE-D3(BJ)": 14.0, "CCSD(T)": 16.1, "ωB97M-V in C-PCM": 14.0}, "energy_without_thermal_terms_by_ωB97M-V_kJ_per_mol": -41.2, "centre": "Si2", "centre's_charge": 1.9, "centre's_neighbours": [{"atoms": "Si2–N5", "group": "NH(Si), which leaves", "length_ang": 1.725, "bond_order": 0.73, "charge": -1.2, "hydrogen_bonds_accepted": 1}, {"atoms": "Si2–O1", "group": "OH", "length_ang": 1.633, "bond_order": 0.77, "charge": -0.94, "hydrogen_bonds_accepted": 0, "angle_from_the_leaving_atom": 111}, {"atoms": "Si2–O3", "group": "OH", "length_ang": 1.644, "bond_order": 0.74, "charge": -0.92, "hydrogen_bonds_accepted": 0, "angle_from_the_leaving_atom": 109}, {"atoms": "Si2–O4", "group": "OH", "length_ang": 1.635, "bond_order": 0.76, "charge": -0.94, "hydrogen_bonds_accepted": 0, "angle_from_the_leaving_atom": 109}]}, {"point": "saddle 1", "what": "Between the two ends of its descents, Si2–O9 forms, H12 moves from O8 to O3 and H22 moves from O9 to O8.", "unstable_mode_per_cm": "860i", "that_mode_mostly_changes": ["O8–H12", "O3–H12"], "free_energy_at_25_C_kJ_per_mol": {"ωB97M-V": 88.9, "PBE0-D3(BJ)": 83.7, "r²SCAN-D4": 73.3, "LC-ωPBE-D3(BJ)": 87.9, "CCSD(T)": 98.4, "ωB97M-V in C-PCM": 88.2}, "energy_without_thermal_terms_by_ωB97M-V_kJ_per_mol": 35.7, "centre": "Si2", "centre's_charge": 1.83, "centre's_neighbours": [{"atoms": "Si2–N5", "group": "NH₂(Si), which leaves", "length_ang": 1.937, "bond_order": 0.44, "charge": -0.94, "hydrogen_bonds_accepted": 0}, {"atoms": "Si2–O1", "group": "OH", "length_ang": 1.662, "bond_order": 0.71, "charge": -0.92, "hydrogen_bonds_accepted": 0, "angle_from_the_leaving_atom": 89}, {"atoms": "Si2–O3", "group": "OH", "length_ang": 1.607, "bond_order": 0.87, "charge": -1.03, "hydrogen_bonds_accepted": 0, "angle_from_the_leaving_atom": 94}, {"atoms": "Si2–O4", "group": "OH", "length_ang": 1.653, "bond_order": 0.74, "charge": -0.93, "hydrogen_bonds_accepted": 0, "angle_from_the_leaving_atom": 91}, {"atoms": "Si2–O9", "group": "OH₂", "length_ang": 2.083, "bond_order": 0.32, "charge": -0.73, "hydrogen_bonds_accepted": 0, "angle_from_the_leaving_atom": 175}], "other_changing_bonds": [{"atoms": "O3–H12", "length_ang": 1.201, "bond_order": 0.43}, {"atoms": "O8–H12", "length_ang": 1.219, "bond_order": 0.42}, {"atoms": "O8–H22", "length_ang": 1.63, "bond_order": 0.15}]}, {"point": "intermediate 1", "what": "an adduct", "molecules": "Si₂H₉NO₄ + 3 H₂O", "free_energy_at_25_C_kJ_per_mol": {"ωB97M-V": 25.1, "PBE0-D3(BJ)": 27.6, "r²SCAN-D4": 22.3, "LC-ωPBE-D3(BJ)": 25.2, "CCSD(T)": 30.3, "ωB97M-V in C-PCM": 30.4}, "energy_without_thermal_terms_by_ωB97M-V_kJ_per_mol": -39.4, "centre": "Si2", "centre's_charge": 1.86, "centre's_neighbours": [{"atoms": "Si2–N5", "group": "NH₂(Si), which leaves", "length_ang": 2.079, "bond_order": 0.35, "charge": -0.94, "hydrogen_bonds_accepted": 0}, {"atoms": "Si2–O1", "group": "OH", "length_ang": 1.721, "bond_order": 0.63, "charge": -0.95, "hydrogen_bonds_accepted": 0, "angle_from_the_leaving_atom": 174}, {"atoms": "Si2–O3", "group": "OH", "length_ang": 1.656, "bond_order": 0.74, "charge": -0.94, "hydrogen_bonds_accepted": 0, "angle_from_the_leaving_atom": 90}, {"atoms": "Si2–O4", "group": "OH", "length_ang": 1.676, "bond_order": 0.69, "charge": -0.92, "hydrogen_bonds_accepted": 0, "angle_from_the_leaving_atom": 82}, {"atoms": "Si2–O8", "group": "OH", "length_ang": 1.691, "bond_order": 0.66, "charge": -0.89, "hydrogen_bonds_accepted": 1, "angle_from_the_leaving_atom": 83}]}, {"point": "saddle 2", "what": "Between the two ends of its descents, Si2–N5 breaks.", "unstable_mode_per_cm": "161i", "that_mode_mostly_changes": ["Si2–N5"], "free_energy_at_25_C_kJ_per_mol": {"ωB97M-V": 21.7, "PBE0-D3(BJ)": 26.2, "r²SCAN-D4": 19.3, "LC-ωPBE-D3(BJ)": 25.8, "CCSD(T)": 28.4, "ωB97M-V in C-PCM": 24.7}, "energy_without_thermal_terms_by_ωB97M-V_kJ_per_mol": -32.9, "note": "By ωB97M-V, with the thermal terms, it lies under a neighbouring minimum, and so is no barrier from that side.", "centre": "Si2", "centre's_charge": 1.9, "centre's_neighbours": [{"atoms": "Si2–N5", "group": "NH₂(Si), which leaves", "length_ang": 2.447, "bond_order": 0.19, "charge": -0.97, "hydrogen_bonds_accepted": 0}, {"atoms": "Si2–O1", "group": "OH", "length_ang": 1.684, "bond_order": 0.68, "charge": -0.94, "hydrogen_bonds_accepted": 0, "angle_from_the_leaving_atom": 174}, {"atoms": "Si2–O3", "group": "OH", "length_ang": 1.633, "bond_order": 0.78, "charge": -0.93, "hydrogen_bonds_accepted": 0, "angle_from_the_leaving_atom": 85}, {"atoms": "Si2–O4", "group": "OH", "length_ang": 1.657, "bond_order": 0.71, "charge": -0.91, "hydrogen_bonds_accepted": 0, "angle_from_the_leaving_atom": 77}, {"atoms": "Si2–O8", "group": "OH", "length_ang": 1.672, "bond_order": 0.68, "charge": -0.89, "hydrogen_bonds_accepted": 1, "angle_from_the_leaving_atom": 78}], "other_imaginary_modes_counted_as_real_per_cm": ["7i"]}, {"point": "the products' complex", "molecules": "SiH₄O₄ + SiH₅N + 3 H₂O", "free_energy_at_25_C_kJ_per_mol": {"ωB97M-V": -19.0, "PBE0-D3(BJ)": -23.9, "r²SCAN-D4": -28.7, "LC-ωPBE-D3(BJ)": -17.8, "CCSD(T)": -16.4, "ωB97M-V in C-PCM": -18.3}, "energy_without_thermal_terms_by_ωB97M-V_kJ_per_mol": -70.0, "centre": "Si2", "centre's_charge": 1.93, "centre's_neighbours": [{"atoms": "Si2–N5", "group": "NH₂(Si), which leaves", "length_ang": 3.757, "bond_order": 0, "charge": -0.99, "hydrogen_bonds_accepted": 1}, {"atoms": "Si2–O1", "group": "OH", "length_ang": 1.636, "bond_order": 0.76, "charge": -0.95, "hydrogen_bonds_accepted": 0}, {"atoms": "Si2–O3", "group": "OH", "length_ang": 1.632, "bond_order": 0.76, "charge": -0.95, "hydrogen_bonds_accepted": 0}, {"atoms": "Si2–O4", "group": "OH", "length_ang": 1.639, "bond_order": 0.74, "charge": -0.92, "hydrogen_bonds_accepted": 0}, {"atoms": "Si2–O10", "group": "OH", "length_ang": 1.638, "bond_order": 0.74, "charge": -0.92, "hydrogen_bonds_accepted": 1}]}], "barrier": {"at_25_C_kJ_per_mol": {"ωB97M-V": 88.9, "PBE0-D3(BJ)": 83.7, "r²SCAN-D4": 73.3, "LC-ωPBE-D3(BJ)": 87.9, "CCSD(T)": 98.4, "ωB97M-V in C-PCM": 88.2}, "range_over_the_methods_kJ_per_mol": 25.1, "that_range_as_percent_of_ωB97M-V's_barrier": 28, "by_ωB97M-V_it_runs": "from the separate reactants to saddle 1", "its_parts_by_ωB97M-V_kJ_per_mol": {"energy_in_a_vacuum": 27.4, "the_continuum": 8.3, "zero_point_energy": 4.8, "thermal_enthalpy": -4.6, "minus_T_times_entropy": 53.0}, "the_same_rise_by_the_structures'_B3LYP-D4_kJ_per_mol": 90.9}, "rates": [{"celsius": 25, "barrier_by_ωB97M-V_kJ_per_mol": 88.9, "log10_of_the_rate_per_second_in_pure_water": {"ωB97M-V": -2.8, "PBE0-D3(BJ)": -1.9, "r²SCAN-D4": 0.0, "LC-ωPBE-D3(BJ)": -2.6, "CCSD(T)": -4.4, "ωB97M-V in C-PCM": -2.7}}, {"celsius": 80, "barrier_by_ωB97M-V_kJ_per_mol": 99.0, "log10_of_the_rate_per_second_in_pure_water": {"ωB97M-V": -1.8, "PBE0-D3(BJ)": -1.0, "r²SCAN-D4": 0.5, "LC-ωPBE-D3(BJ)": -1.6, "CCSD(T)": -3.2, "ωB97M-V in C-PCM": -1.7}}, {"celsius": 160, "barrier_by_ωB97M-V_kJ_per_mol": 114.0, "log10_of_the_rate_per_second_in_pure_water": {"ωB97M-V": -0.8, "PBE0-D3(BJ)": -0.2, "r²SCAN-D4": 1.1, "LC-ωPBE-D3(BJ)": -0.7, "CCSD(T)": -1.9, "ωB97M-V in C-PCM": -0.7}}], "another_path": {"mechanism": "associative: the centre takes a new group, and the bond breaks afterwards", "points": ["the reactants' complex", {"point": "saddle 3", "what": "Between the two ends of its descents, Si2–O9 forms.", "unstable_mode_per_cm": "139i", "that_mode_mostly_changes": ["Si2–O9"], "free_energy_at_25_C_kJ_per_mol": {"ωB97M-V": 86.6, "PBE0-D3(BJ)": 87.0, "r²SCAN-D4": 78.7, "LC-ωPBE-D3(BJ)": 88.6, "CCSD(T)": 94.0, "ωB97M-V in C-PCM": 91.5}, "energy_without_thermal_terms_by_ωB97M-V_kJ_per_mol": 27.6, "note": "By ωB97M-V, with the thermal terms, it lies under a neighbouring minimum, and so is no barrier from that side.", "centre": "Si2", "centre's_charge": 1.83, "centre's_neighbours": [{"atoms": "Si2–N5", "group": "NH₂(Si), which leaves", "length_ang": 1.926, "bond_order": 0.46, "charge": -0.94, "hydrogen_bonds_accepted": 0}, {"atoms": "Si2–O1", "group": "O", "length_ang": 1.582, "bond_order": 0.95, "charge": -1.08, "hydrogen_bonds_accepted": 2, "angle_from_the_leaving_atom": 98}, {"atoms": "Si2–O3", "group": "OH", "length_ang": 1.655, "bond_order": 0.72, "charge": -0.92, "hydrogen_bonds_accepted": 0, "angle_from_the_leaving_atom": 91}, {"atoms": "Si2–O4", "group": "OH", "length_ang": 1.655, "bond_order": 0.72, "charge": -0.91, "hydrogen_bonds_accepted": 0, "angle_from_the_leaving_atom": 98}, {"atoms": "Si2–O9", "group": "OH₂", "length_ang": 2.281, "bond_order": 0.22, "charge": -0.75, "hydrogen_bonds_accepted": 0, "angle_from_the_leaving_atom": 173}], "other_imaginary_modes_counted_as_real_per_cm": ["48i"]}, {"point": "intermediate 2", "what": "an adduct", "molecules": "Si₂H₉NO₄ + 3 H₂O", "free_energy_at_25_C_kJ_per_mol": {"ωB97M-V": 86.7, "PBE0-D3(BJ)": 85.8, "r²SCAN-D4": 76.8, "LC-ωPBE-D3(BJ)": 87.2, "CCSD(T)": 94.5, "ωB97M-V in C-PCM": 91.8}, "energy_without_thermal_terms_by_ωB97M-V_kJ_per_mol": 22.1, "centre": "Si2", "centre's_charge": 1.82, "centre's_neighbours": [{"atoms": "Si2–N5", "group": "NH₂(Si), which leaves", "length_ang": 1.975, "bond_order": 0.42, "charge": -0.94, "hydrogen_bonds_accepted": 0}, {"atoms": "Si2–O1", "group": "O", "length_ang": 1.594, "bond_order": 0.92, "charge": -1.08, "hydrogen_bonds_accepted": 2, "angle_from_the_leaving_atom": 94}, {"atoms": "Si2–O3", "group": "OH", "length_ang": 1.666, "bond_order": 0.71, "charge": -0.92, "hydrogen_bonds_accepted": 0, "angle_from_the_leaving_atom": 88}, {"atoms": "Si2–O4", "group": "OH", "length_ang": 1.665, "bond_order": 0.71, "charge": -0.92, "hydrogen_bonds_accepted": 0, "angle_from_the_leaving_atom": 95}, {"atoms": "Si2–O9", "group": "OH₂", "length_ang": 2.024, "bond_order": 0.33, "charge": -0.71, "hydrogen_bonds_accepted": 0, "angle_from_the_leaving_atom": 174}]}, {"point": "saddle 4", "what": "Between the two ends of its descents, H25 moves from O10 to O4.", "unstable_mode_per_cm": "796i", "that_mode_mostly_changes": ["O10–H25", "O4–H25"], "free_energy_at_25_C_kJ_per_mol": {"ωB97M-V": 91.8, "PBE0-D3(BJ)": 86.6, "r²SCAN-D4": 74.0, "LC-ωPBE-D3(BJ)": 89.6, "CCSD(T)": 102.4, "ωB97M-V in C-PCM": 95.7}, "energy_without_thermal_terms_by_ωB97M-V_kJ_per_mol": 34.5, "centre": "Si2", "centre's_charge": 1.83, "centre's_neighbours": [{"atoms": "Si2–N5", "group": "NH₂(Si), which leaves", "length_ang": 1.966, "bond_order": 0.42, "charge": -0.94, "hydrogen_bonds_accepted": 0}, {"atoms": "Si2–O1", "group": "OH", "length_ang": 1.666, "bond_order": 0.7, "charge": -0.92, "hydrogen_bonds_accepted": 0, "angle_from_the_leaving_atom": 88}, {"atoms": "Si2–O3", "group": "OH", "length_ang": 1.668, "bond_order": 0.69, "charge": -0.91, "hydrogen_bonds_accepted": 0, "angle_from_the_leaving_atom": 87}, {"atoms": "Si2–O4", "group": "OH", "length_ang": 1.605, "bond_order": 0.9, "charge": -1.04, "hydrogen_bonds_accepted": 0, "angle_from_the_leaving_atom": 93}, {"atoms": "Si2–O9", "group": "OH₂", "length_ang": 1.961, "bond_order": 0.38, "charge": -0.72, "hydrogen_bonds_accepted": 0, "angle_from_the_leaving_atom": 172}], "other_changing_bonds": [{"atoms": "O4–H25", "length_ang": 1.191, "bond_order": 0.44}, {"atoms": "O10–H25", "length_ang": 1.231, "bond_order": 0.41}]}, {"point": "intermediate 3", "what": "an adduct", "molecules": "Si₂H₁₀NO₄⁺ + OH⁻ + 2 H₂O", "free_energy_at_25_C_kJ_per_mol": {"ωB97M-V": 91.6, "PBE0-D3(BJ)": 86.0, "r²SCAN-D4": 74.2, "LC-ωPBE-D3(BJ)": 88.6, "CCSD(T)": 101.2, "ωB97M-V in C-PCM": 92.9}, "energy_without_thermal_terms_by_ωB97M-V_kJ_per_mol": 28.6, "centre": "Si2", "centre's_charge": 1.85, "centre's_neighbours": [{"atoms": "Si2–N5", "group": "NH₂(Si), which leaves", "length_ang": 1.954, "bond_order": 0.43, "charge": -0.93, "hydrogen_bonds_accepted": 0}, {"atoms": "Si2–O1", "group": "OH", "length_ang": 1.662, "bond_order": 0.71, "charge": -0.92, "hydrogen_bonds_accepted": 0, "angle_from_the_leaving_atom": 88}, {"atoms": "Si2–O3", "group": "OH", "length_ang": 1.662, "bond_order": 0.72, "charge": -0.92, "hydrogen_bonds_accepted": 0, "angle_from_the_leaving_atom": 88}, {"atoms": "Si2–O4", "group": "OH", "length_ang": 1.634, "bond_order": 0.78, "charge": -0.95, "hydrogen_bonds_accepted": 0, "angle_from_the_leaving_atom": 89}, {"atoms": "Si2–O9", "group": "OH₂", "length_ang": 1.897, "bond_order": 0.43, "charge": -0.72, "hydrogen_bonds_accepted": 0, "angle_from_the_leaving_atom": 176}]}, {"point": "saddle 5", "what": "Between the two ends of its descents, H21 moves from O8 to O10 and H22 moves from O9 to O8.", "unstable_mode_per_cm": "823i", "that_mode_mostly_changes": ["O10–H21", "O8–H21"], "free_energy_at_25_C_kJ_per_mol": {"ωB97M-V": 87.3, "PBE0-D3(BJ)": 78.9, "r²SCAN-D4": 64.8, "LC-ωPBE-D3(BJ)": 82.1, "CCSD(T)": 98.5, "ωB97M-V in C-PCM": 88.3}, "energy_without_thermal_terms_by_ωB97M-V_kJ_per_mol": 34.0, "note": "By ωB97M-V, with the thermal terms, it lies under a neighbouring minimum, and so is no barrier from that side.", "centre": "Si2", "centre's_charge": 1.85, "centre's_neighbours": [{"atoms": "Si2–N5", "group": "NH₂(Si), which leaves", "length_ang": 1.968, "bond_order": 0.42, "charge": -0.94, "hydrogen_bonds_accepted": 0}, {"atoms": "Si2–O1", "group": "OH", "length_ang": 1.665, "bond_order": 0.7, "charge": -0.91, "hydrogen_bonds_accepted": 0, "angle_from_the_leaving_atom": 87}, {"atoms": "Si2–O3", "group": "OH", "length_ang": 1.665, "bond_order": 0.71, "charge": -0.92, "hydrogen_bonds_accepted": 0, "angle_from_the_leaving_atom": 87}, {"atoms": "Si2–O4", "group": "OH", "length_ang": 1.644, "bond_order": 0.77, "charge": -0.95, "hydrogen_bonds_accepted": 0, "angle_from_the_leaving_atom": 89}, {"atoms": "Si2–O9", "group": "OH₂", "length_ang": 1.851, "bond_order": 0.47, "charge": -0.75, "hydrogen_bonds_accepted": 0, "angle_from_the_leaving_atom": 176}], "other_changing_bonds": [{"atoms": "O8–H21", "length_ang": 1.153, "bond_order": 0.49}, {"atoms": "O8–H22", "length_ang": 1.379, "bond_order": 0.29}, {"atoms": "O9–H22", "length_ang": 1.094, "bond_order": 0.55}, {"atoms": "O10–H21", "length_ang": 1.283, "bond_order": 0.38}]}, "intermediate 1", "saddle 2", "the products' complex"], "barrier_at_25_C_kJ_per_mol": {"ωB97M-V": 91.8, "PBE0-D3(BJ)": 87.0, "r²SCAN-D4": 78.7, "LC-ωPBE-D3(BJ)": 89.6, "CCSD(T)": 102.4, "ωB97M-V in C-PCM": 95.7}}, "net_reaction": {"about": "That bond's reaction with the neutral reagent, between separate molecules in the continuum with no explicit water, each at 1 mol/L but for water, which is pure. Against eight measured equilibria, ωB97M-V's net reactions are 28 kJ/mol (109%) too favourable for the four in which HF replaces a borate's OH, and 6 (47%) off on average for the rest.", "smiles": "O + O[Si](O)(O)N[SiH3] >> N[SiH3] + O[Si](O)(O)O", "free_energy_at_25_C_kJ_per_mol": {"ωB97M-V": -37.4, "PBE0-D3(BJ)": -35.2, "r²SCAN-D4": -40.4, "LC-ωPBE-D3(BJ)": -33.6, "CCSD(T)": -36.3, "ωB97M-V in C-PCM": -41.5}, "energy_without_thermal_terms_by_ωB97M-V_kJ_per_mol": -22.4}, "other_saddles_or_held_points": {"about": "These are the structures' own B3LYP-D4 energies, with no thermal terms, above the reactants' complex. None is on the paths above.", "list": [{"between": ["the reactants' complex", "an adduct"], "is_a_saddle": true, "energy_kJ_per_mol": 58.3, "changing_bonds_ang": ["Si–O 2.27"]}, {"between": ["intermediate 1", "an adduct"], "is_a_saddle": true, "energy_kJ_per_mol": 78.5, "changing_bonds_ang": ["N–H 1.43", "O–H 1.13"]}, {"between": ["the reactants' complex", "an adduct"], "is_a_saddle": true, "energy_kJ_per_mol": 84.1, "changing_bonds_ang": ["Si–O 1.83", "O–H 1.49", "O–H 1.23", "O–H 1.04", "O–H 1.20"]}, {"between": ["an adduct", "an adduct"], "is_a_saddle": true, "energy_kJ_per_mol": 87.6, "changing_bonds_ang": ["O–H 1.45", "O–H 1.23", "O–H 1.20", "O–H 1.05"]}]}, "starts_in_the_search": 9719, "series": ["Si–NHSiH₃, with NH₂ or OH on the centre, in which what changes is the number of OH groups on the centre", "Si–NHSiH₃, with OH or F on the centre, in which what changes is the number of F groups on the centre", "Si(OH)–NHSiH₃, with OH or NHSiH₃ on the centre, in which what changes is the number of NHSiH₃ groups on the centre", "Si(OH)₃ bound to N, in which what changes is the group that leaves", "Si(OH)₃ bound to SiH₃ through a bridge, in which what changes is the bridge", "Si(OH)₃–NHSiH₃ with each etchant"], "structures_ang": {"the separate cluster": ["O 0.000 -0.064 -2.437", "Si -0.489 0.270 -0.905", "O 0.130 1.678 -0.326", "O -2.114 0.338 -1.137", "N 0.019 -0.865 0.258", "Si 0.918 -0.615 1.723", "H 0.947 -0.204 -2.588", "H -0.049 2.507 -0.793", "H -2.675 0.465 -0.358", "H -0.240 -1.836 0.075", "H 2.266 -0.049 1.460", "H 1.068 -1.937 2.377", "H 0.219 0.311 2.650"], "the reactants' complex": ["O 1.207 -1.843 -0.040", "Si 0.376 -1.210 1.215", "O 0.500 -2.277 2.458", "O -1.216 -0.994 0.913", "N 1.062 0.299 1.694", "Si 0.389 1.470 2.799", "O -1.816 0.957 -0.884", "O 1.072 -0.592 -2.437", "O 0.791 1.746 -0.944", "O -1.566 -0.682 -3.082", "H 0.995 1.364 -0.065", "H 0.210 -3.191 2.316", "H -1.494 -0.284 0.280", "H 2.086 0.292 1.696", "H 1.224 2.693 2.738", "H 0.354 0.994 4.208", "H -0.997 1.779 2.379", "H -1.811 -0.100 -2.323", "H -2.476 1.639 -0.686", "H 1.664 -0.860 -3.156", "H 1.178 -1.402 -0.928", "H 1.029 1.026 -1.569", "H -0.935 1.413 -0.920", "H -1.972 -1.539 -2.883", "H 0.145 -0.700 -2.778"], "saddle 1": ["O -1.980 -0.833 -1.230", "Si -0.724 0.095 -0.662", "O 0.807 -0.305 -0.938", "O -1.119 1.375 0.306", "N -0.864 1.205 -2.243", "Si -0.013 0.572 -3.712", "O -0.657 0.719 2.959", "O 1.833 -1.462 0.910", "O -0.735 -1.152 1.006", "O 1.979 0.107 3.065", "H -2.219 -1.578 -0.660", "H 1.407 -0.898 -0.083", "H -0.482 2.129 -2.004", "H -1.857 1.381 -2.445", "H -0.226 -0.884 -3.784", "H 1.408 0.942 -3.601", "H -0.633 1.240 -4.879", "H 0.306 0.548 3.136", "H -1.083 0.883 3.814", "H 2.284 -2.286 0.679", "H 2.014 -0.533 2.298", "H 0.215 -1.480 1.109", "H -0.915 -0.661 1.843", "H 2.268 -0.401 3.838", "H -1.014 1.279 1.276"], "intermediate 1": ["O 1.473 -2.555 -1.744", "Si 0.445 -1.466 -0.897", "O 1.503 -1.189 0.346", "O -0.797 -2.585 -0.781", "N -0.958 -0.248 0.037", "Si -1.755 -0.900 1.506", "O 0.203 2.956 0.927", "O 0.360 -0.288 -2.107", "O 1.273 0.792 2.201", "O 0.587 2.415 -1.718", "H 2.410 -2.317 -1.730", "H 1.347 -0.487 1.020", "H -0.551 -3.460 -1.114", "H -1.666 -0.067 -0.683", "H -2.115 0.240 2.382", "H -2.975 -1.613 1.080", "H -0.823 -1.798 2.213", "H -0.536 0.668 0.221", "H -0.749 3.068 1.069", "H -0.064 2.837 -2.299", "H 0.883 -0.521 -2.889", "H 0.862 1.608 1.817", "H 0.857 0.671 3.068", "H 0.304 2.794 -0.046", "H 0.484 1.445 -1.878"], "saddle 2": ["O 1.555 -2.523 -1.917", "Si 0.531 -1.521 -1.033", "O 1.513 -1.123 0.210", "O -0.697 -2.609 -0.803", "N -1.147 -0.186 0.145", "Si -1.803 -0.932 1.595", "O 0.182 3.015 0.981", "O 0.221 -0.298 -2.129", "O 1.261 0.780 2.103", "O 0.353 2.420 -1.677", "H 2.469 -2.220 -2.013", "H 1.305 -0.431 0.884", "H -0.490 -3.499 -1.127", "H -1.846 -0.074 -0.593", "H -2.951 -1.779 1.201", "H -0.770 -1.756 2.259", "H -2.267 0.095 2.564", "H -0.736 0.737 0.301", "H -0.757 3.158 1.171", "H 0.327 1.446 -1.829", "H 0.626 -0.452 -2.998", "H 0.836 1.614 1.778", "H 0.862 0.599 2.967", "H 0.225 2.827 0.009", "H 1.199 2.711 -2.050"], "the products' complex": ["O 1.061 1.529 0.632", "Si -0.234 1.897 -0.297", "O 0.179 2.376 -1.801", "O -1.044 3.121 0.434", "N -2.016 -0.595 1.878", "Si -0.723 -1.591 2.514", "O 2.275 -0.812 -0.018", "O 0.163 -1.414 -1.694", "O 1.319 0.469 -3.350", "O -1.249 0.619 -0.429", "H 1.546 0.685 0.434", "H 0.639 1.722 -2.391", "H -0.561 3.925 0.675", "H -2.311 0.167 2.494", "H 0.395 -0.691 2.874", "H -0.312 -2.529 1.444", "H -1.110 -2.380 3.714", "H -2.858 -1.107 1.603", "H 1.575 -1.215 -0.580", "H -0.303 -2.235 -1.910", "H 2.282 0.422 -3.244", "H 2.363 -1.404 0.745", "H 0.970 -0.320 -2.873", "H -0.500 -0.812 -1.282", "H -1.547 0.175 0.431"], "saddle 3": ["O 0.744 -0.253 0.000", "Si -0.800 -0.342 0.334", "O -1.769 -1.485 -0.369", "O -1.606 0.953 0.978", "N -0.663 -1.396 1.940", "Si 0.647 -2.657 1.858", "O 1.789 2.163 0.177", "O 1.159 -0.267 -2.602", "O -1.236 0.807 -1.589", "O -0.355 3.326 -1.042", "H -0.467 -0.780 2.741", "H -2.128 -1.254 -1.238", "H -1.717 0.995 1.938", "H -1.571 -1.827 2.160", "H 1.924 -1.987 2.153", "H 0.604 -3.276 0.523", "H 0.324 -3.652 2.905", "H 2.596 2.165 -0.360", "H 1.432 1.223 0.116", "H 1.102 -0.343 -1.601", "H 1.121 -1.177 -2.930", "H -0.544 0.489 -2.210", "H -0.997 1.758 -1.431", "H 0.485 3.002 -0.622", "H -0.074 3.815 -1.830"], "intermediate 2": ["O 0.746 -0.288 -0.199", "Si -0.755 -0.265 0.339", "O -1.886 -1.368 -0.190", "O -1.321 0.962 1.312", "N -0.372 -1.491 1.840", "Si 0.826 -2.769 1.385", "O 1.964 2.042 -0.096", "O 0.593 -0.065 -2.809", "O -1.368 0.940 -1.167", "O -0.292 3.350 -0.852", "H 0.013 -0.955 2.629", "H -2.427 -1.089 -0.942", "H -1.253 0.854 2.270", "H -1.241 -1.905 2.199", "H 0.524 -3.256 0.029", "H 0.647 -3.870 2.362", "H 2.179 -2.202 1.517", "H 2.643 2.044 -0.787", "H 1.540 1.126 -0.137", "H 0.452 -0.934 -3.214", "H 0.781 -0.248 -1.836", "H -0.884 0.654 -1.980", "H -1.062 1.886 -1.022", "H 0.585 2.989 -0.553", "H -0.630 3.859 -0.099"], "saddle 4": ["O 1.764 0.026 -0.978", "Si 0.146 0.115 -0.589", "O -0.927 -0.794 -1.484", "O -0.367 1.084 0.583", "N -0.033 1.512 -1.961", "Si -0.057 0.996 -3.692", "O -1.708 -1.788 2.157", "O 1.765 -0.772 2.747", "O 0.393 -1.437 0.584", "O -0.555 0.449 2.912", "H 2.271 -0.705 -0.599", "H -1.034 -1.725 -1.241", "H 0.717 2.194 -1.795", "H -0.896 2.026 -1.741", "H 0.866 -0.139 -3.864", "H 0.396 2.152 -4.499", "H -1.449 0.648 -4.032", "H -2.569 -1.619 1.745", "H -1.431 -0.916 2.572", "H 2.486 -0.142 2.600", "H 0.962 -0.214 2.978", "H 1.039 -1.251 1.333", "H -0.452 -1.685 1.072", "H -0.862 1.188 3.456", "H -0.467 0.797 1.735"], "intermediate 3": ["O 1.691 -0.212 -1.416", "Si 0.078 -0.160 -1.023", "O -1.019 -0.968 -1.975", "O -0.442 0.783 0.206", "N -0.091 1.370 -2.227", "Si 0.468 2.964 -1.575", "O -1.784 -2.154 1.567", "O 1.690 -1.151 2.168", "O 0.286 -1.706 0.057", "O -0.611 -0.123 2.601", "H 2.215 -0.941 -1.056", "H -1.164 -1.905 -1.783", "H -1.081 1.446 -2.492", "H 0.394 1.146 -3.104", "H 0.805 3.805 -2.746", "H 1.663 2.745 -0.743", "H -0.652 3.559 -0.823", "H -2.632 -1.904 1.172", "H -1.465 -1.335 2.090", "H 1.856 -1.911 2.745", "H 0.831 -0.712 2.514", "H 0.944 -1.581 0.825", "H -0.568 -1.983 0.534", "H -0.897 0.478 3.303", "H -0.516 0.449 1.177"], "saddle 5": ["O 1.765 0.114 -0.879", "Si 0.121 0.167 -0.620", "O -0.929 -0.525 -1.712", "O -0.484 1.094 0.596", "N 0.110 1.758 -1.778", "Si 1.065 1.675 -3.312", "O -2.095 -1.940 1.605", "O 1.264 -1.101 2.573", "O 0.200 -1.393 0.372", "O -0.877 -0.046 2.961", "H 2.237 -0.661 -0.542", "H -1.141 -1.460 -1.583", "H 0.445 2.548 -1.213", "H -0.873 1.983 -1.976", "H 0.427 2.604 -4.271", "H 1.022 0.296 -3.829", "H 2.437 2.116 -3.001", "H -2.887 -1.605 1.159", "H -1.809 -1.210 2.232", "H 1.336 -1.945 3.044", "H 0.280 -0.598 2.902", "H 0.764 -1.326 1.307", "H -0.700 -1.703 0.691", "H -1.022 0.461 3.771", "H -0.657 0.696 1.503"]}, "run_times": ["search by a learned potential (OrbMol-v2) plus a model of solvation (25 atoms): 764 s on 32 vCPUs (AMD EPYC).", "convergence of saddles, with the descents to their ends, by B3LYP-D4 in C-PCM water, in PySCF, 9 runs (25 atoms): 281 to 676 s each on 8 vCPUs (AMD EPYC, Intel Xeon).", "relaxation of the lowest candidates by B3LYP-D4 in C-PCM water, in PySCF, 5 runs (25 atoms): 347 to 471 s each on 8 vCPUs (AMD EPYC).", "vibrations by B3LYP-D4 in C-PCM water, in PySCF, 10 runs (25 atoms): 592 to 1,028 s each on 16 vCPUs (AMD EPYC, Intel Xeon).", "search by a learned potential (OrbMol-v2) plus a model of solvation, 2 runs (12 to 13 atoms): 157 to 287 s each on 16 vCPUs (AMD EPYC).", "relaxation of the lowest candidates by B3LYP-D4 in C-PCM water, in PySCF, 5 runs (3 to 13 atoms): 17 to 172 s each on 4 vCPUs (AMD EPYC).", "vibrations by B3LYP-D4 in C-PCM water, in PySCF, 5 runs (3 to 13 atoms): 7 to 272 s each on 4 vCPUs (AMD EPYC, Intel Xeon).", "search by a learned potential (OrbMol-v2) plus a model of solvation, 3 runs (3 to 9 atoms): 10 to 208 s each on 4 vCPUs (AMD EPYC).", "def2-TZVPD single points in PySCF, in four functionals in SMD water, and in ωB97M-V also in C-PCM and a vacuum, 15 runs (3 to 25 atoms): 18 to 761 s each on 4 vCPUs (AMD EPYC, Intel Xeon)."]}